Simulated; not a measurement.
{"formula": "FeO", "space_group": "C2/m", "property": "infrared spectrum", "method": {"name": "PBEsol+U (U = 3.5 eV on Fe), from the harmonic vibrations at Γ and the Born charges", "program": "dft", "known_error": "In our tests of r²SCAN on 200 measured infrared and Raman lines of 41 crystals, half of the frequencies were within 1.6% and nine in ten within 7%, soft ones worst, but no intensity was compared with a measurement; none of those tests was in PBEsol+U."}, "notes": ["The lines are at their harmonic, transverse frequencies. Stability away from Γ wasn't calculated. Intensities are areas, averaged over directions and for a mole of the formula as it's written. A relative one has the largest as 100. Brackets give the direction of the field that is absorbed. Only the main shares of the kinetic energy are given.", "The remaining notes are on the crystal's structure and ground state.", "A real form can lie above another if it is made at high pressure or temperature. DFT can also misrank two forms, as r²SCAN puts rutile above anatase, and hcp Co above bcc.", "In our tests on oxides, the gap in r²SCAN with a U missed measured ones by 0.5 eV on average, and was about as often too wide as too narrow.", "r²SCAN+U can choose the wrong magnetic order, or give one to a crystal that really has none.", "With a U, an order of the d orbitals can distort a crystal far more than it really does."], "caution": "The crystal's structure or ground state is in some doubt; see the notes after the results.", "structure": {"cell": {"a": 5.113, "b": 3.202, "c": 3.185, "beta": 127.23}, "sites": [["Fe", "2a", 0, 0, 0], ["O", "2d", 0, 0.5, 0.5]], "relaxed_in": "r²SCAN+U (U = 2.5 eV on Fe)", "starting_structure": "a measured one from the Crystallography Open Database"}, "values": {"infrared_active_lines": 3, "strongest_line_cm-1": 390, "its_intensity_km_per_mol": 563, "total_intensity_km_per_mol": 1329, "highest_polar_longitudinal_frequency_cm-1": 621, "lines": [{"frequency_cm-1": 244, "symmetry": "Bu (⊥ b)", "relative_intensity": 69, "raman_active": false, "kinetic_energy": "O 78%, Fe 22%"}, {"frequency_cm-1": 246, "symmetry": "Au (∥ b)", "relative_intensity": 67, "raman_active": false, "kinetic_energy": "O 78%, Fe 22%"}, {"frequency_cm-1": 390, "symmetry": "Bu (⊥ b)", "relative_intensity": 100, "raman_active": false, "kinetic_energy": "O 78%, Fe 22%"}]}, "measured": ["The measured highest zone-centre phonon that isn't an LO mode is 320 cm⁻¹, at room temperature, by inelastic neutron scattering (quoted by Schrettle et al., arXiv:1203.1201, 2012).", "A measured frequency includes anharmonicity, which a harmonic one leaves out, and a mode that the measurement doesn't see can lie higher.", "Measured on FeO (wüstite, Fm-3m): zone-centre LO phonon 530 cm⁻¹ (single crystal, 298 K, approximate; slightly nonstoichiometric wüstite).", "Measured on FeO (rock salt, Fm-3m): zone-centre LO phonon 526.6 cm⁻¹ (298 K, nonstoichiometric Fe(1-x)O, phonon dispersion spectrum).", "Measured on FeO (rocksalt, Fm-3m): zone-centre LO phonon 16 THz (nonstoichiometric Fe1-xO, infrared)."], "ground_state": {"method": "r²SCAN+U", "program": "dft", "energy_above_hull_meV_per_atom": 28, "magnetic_order": "antiferromagnetic"}, "notes_on_the_results": {"notes": ["Perturbation theory here doesn't take r²SCAN+U with spin, so the crystal was relaxed again in PBEsol+U, with a U of 3.5 eV on Fe. These results are for that crystal, and the structure that is given is the one from which it began. The new cell is 1.9% smaller, and its gap on the k-mesh is 1.49 eV.", "By symmetry, the optical modes are Au + 2Bu, seen in infrared spectra alone.", "The Born charges, as means over directions and each element's atoms, are 2.36 for Fe and −2.36 for O.", "The remaining notes are on the crystal's structure and ground state.", "The crystal's structure is within 0.1 Å of space group I4/mmm.", "The crystal's relaxation began in space group R-3m with 2 atoms in the primitive cell, and didn't keep that symmetry.", "Another structure of this formula, one from the Materials Project in space group C2/c, lies 10 meV per atom below the crystal.", "The lowest calculated mixture of competing phases rests on the fitted energy of Fe, with which that metal's compounds are usually off by 0.1 eV for each of its atoms, and seldom by over 0.3. Alloys and other metal-rich compounds of Fe are left out in r²SCAN+U, and one of them might lower the mixture."]}, "run_times": {"this_property": ["PBEsol+U single point, 5 runs (4 atoms, spin-polarised): from 2 s (120 k-points, light settings) to 15 s (1,008 k-points) on 4 vCPUs (Intel Xeon), summing to 27 s.", "PBEsol+U search for the lowest filling of the orbitals, 2 runs (4 atoms, 64 k-points, spin-polarised, light settings): 3 to 6 s each on 4 vCPUs (Intel Xeon).", "PBEsol+U relaxation (4 atoms, 240 k-points, spin-polarised, 7 steps): 19 s on 4 vCPUs (Intel Xeon).", "PBEsol+U single point with band energies, 2 runs (4 atoms, 1,008 k-points, spin-polarised): 7 s (bands at 20 k-points) and 12 s (bands at 370 k-points) on 4 vCPUs (Intel Xeon).", "PBEsol+U DFPT Γ-point phonons, permittivity and Born charges with their ground state (4 atoms, 405 k-points, 600-point k-mesh for the field's response in a reduced basis, spin-polarised): 4.3 min on 16 vCPUs (Intel Xeon).", "Together these used 75 vCPU-minutes."]}}